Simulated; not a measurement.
{"step": "TaCl5* → TaCl4* + Cl*", "covered_by": "H*, 24 in the cell, or 17.2 a nm²", "face": "Al₃Ta(110)", "about": "Part of a network of reactions for the thermal atomic layer deposition of Al3Ta on itself. The slab was cut from the crystal at rev-vdW-DF2's lattice (a = 3.846, c = 8.550 Å), and is 8.1 Å thick, with its lowest 57% of atoms held and Al outermost. In rev-vdW-DF2 it had the lowest surface energy of 23 endings of 9 low-index faces that aren't polar, each in its smallest cell, at chemical potentials midway between those of the film's equilibria with its two neighbouring solids. In rev-vdW-DF2's tests of this slab with Cl, CO and an adatom, a finer k-mesh than the energies' moved an energy of adsorption by up to 0.01 eV (0.7%), a wider cell (where the site was the same) by 0.01 eV (0.6%), and more held layers by 0.04 eV (2.3%), where the percentages are of those energies' mean size.", "method": "Plane-wave PAW DFT in our DFT code. rev-vdW-DF2 made the structures and vibrations, from starts that learned potentials proposed, and r²SCAN+rVV10, optB88-vdW and RPBE are single points on those structures. optB88-vdW is close kin to rev-vdW-DF2, so their agreement shows little. RPBE has no dispersion, so it binds large fragments too weakly, to the slab and to each other. A star marks what is adsorbed. Energies are electronic, with no zero-point energy unless they say so. PET-MAD ran with D3 dispersion. The slab is Al66Ta18, with its lowest 48 atoms held, in a cell of 1.40 nm² by 27.5 Å, with a dipole correction. Its k-mesh is 2×2 shifted for structures and 3×3 for energies, which are extrapolated from a Gaussian smearing of 0.2 eV. Each energy had a search for lower electronic states. rev-vdW-DF2's also tested for a magnet, and the other methods have spin only where it found one. In a bond or a structure the slab's atoms are marked (s) and the layer's (l), and z is from the slab's highest atom under the layer alone. Atoms count as bonded within 1.22 times the sum of their covalent radii plus 0.1 Å, and hollows of different stacking aren't told apart. Wavenumbers are with the slab held still, so by the reduced mass the stretch of a bond to one of its atoms is too low, by up to about half where that atom is much the lighter. The layer is held still too, so the stretch of a heavy atom's bond to one of its light atoms can be several times too low. The layer's copies are spectators, and whatever the equation names is added to them. Every structure has that same count, which stay whole on the slab but are arranged anew, and its energy is taken against the layer alone, as its own search arranged it, which needn't be the lowest way. What is added can squeeze the spectators into the rest of a small cell, which can cost more than on a wide face at this coverage. Only a metal atom that is added, bare or in a complex, may bond to spectators, and not if one of its ligands is their like. Any other bond to one counts as another species, and so as another step. Whether such a layer would form, or last at a process's temperature, isn't tested here. Each reactant and product is at its lowest found, in a cell of its own with the whole layer. But TaCl5* was sought by landing the free molecule, so a lower form may lie behind a barrier. A path may pass through such a form, and the values still count from the given one.", "the_layer_alone_in_rev-vdW-DF2": {"copies_by_their_bonds": {"H to 2 Al": 11, "H to 1 Al and 1 Ta": 6, "H to 1 Al": 3, "H to 2 Al and 1 Ta": 2, "H to 1 Ta": 2}, "copies_under_a_slab_atom": 1, "it_rebuilds_the_face": "It moves atoms of the slab by up to about 1.6 Å."}, "search": "The learned potential PET-MAD began 18 scans and 40 guesses with the bonds half made, tried tops in 80 further arrangements of the spectators, and refined the lowest. DFT tried 2 of its lowest paths, and a lower one may exist. Moves between sites, of the spectators too, are taken to be faster than the step.", "known_errors": ["Against 15 barriers of small molecules on Ru, Rh, Ir and NiAl, derived from measurements (three are those of functionals that match molecular beams, one of them RPBE), the mean absolute error was 0.41 eV (46% of the mean size) in rev-vdW-DF2, 0.50 (55%) in r²SCAN+rVV10, 0.35 (39%) in optB88-vdW and 0.16 (18%) in RPBE. On average rev-vdW-DF2 put the 7 from the gas 0.56 eV (77%) too low, the 5 splittings on the surface 0.29 eV (31%) too low and the 3 recombinations 0.28 eV (22%) too high. In rev-vdW-DF2, 29 differences between them of over 0.2 eV (0.87 on average) were 58% off, and 86% had the right sign. So rev-vdW-DF2 missed our pass mark (0.2 eV and 25%, with differences under 50% off and 85% right in sign). RPBE met it. Trends between faces are barely tested. No measured case had a halogen, a precursor or a large ligand, or was on Mo or a silicide.", "In all 26 whole reactions that were checked against tabulated enthalpies (of metal halides, carbonyls and RuO₄), all four methods put the way from the gaseous precursor to the film too far uphill, by a mean 1.6 to 1.9 eV a molecule (47% to 57% of the mean size). Their spread doesn't show this error, and how it's shared among the steps is unknown.", "That check is of clean faces. Among spectators only two values were checked, water's binding among O on Ru and CO's barrier to burning among O on Rh (with 0.44 of a layer, against the measured 0.5), and the mean absolute error was 0.18 eV (20% of the mean size) in rev-vdW-DF2, 0.33 (37%) in r²SCAN+rVV10, 0.18 (21%) in optB88-vdW and 0.27 (30%) in RPBE. These are too few for a pass.", "A lower arrangement may exist. A fragment that is no step's reactant has seldom had such a start.", "Of 161 random states and tops on covered faces, a search twice as long from another seed found one lower by over 0.1 eV for 29 (18%), by 1.12 eV at most, and only a higher one for 25. It found one for 1 of the 2 that had none.", "In 14 random cases with no spin in the narrower cells, VASP's r²SCAN+rVV10 gave the saddles' heights over their two ends within 0.008 eV of this program's on average (1.0% of their mean size), and 0.04 eV at worst."], "outcome": "The top is a saddle that was converged on DFT's forces, with a negative curvature along its mode. DFT relaxations from its two sides gave the structures before and after it. Those could stop at 0.05 eV/Å, so either may be a shelf and no true minimum.", "top_above_the_reactants_eV": {"covered": {"rev-vdW-DF2": 0.09, "r²SCAN+rVV10": 0.1, "optB88-vdW": 0.09, "RPBE": 0.2, "range": "0.11 eV, 92% of their mean size (0.01 eV without RPBE)"}, "clean": {"rev-vdW-DF2": 0.28, "r²SCAN+rVV10": 0.36, "optB88-vdW": 0.3, "RPBE": 0.31}}, "top_above_the_free_molecule_eV": {"covered": {"rev-vdW-DF2": -1.49, "r²SCAN+rVV10": -1.71, "optB88-vdW": -1.62, "RPBE": -0.23, "range": "1.48 eV, 117% of their mean size (0.22 eV without RPBE)", "signs": "agree"}, "clean": {"rev-vdW-DF2": -2.02, "r²SCAN+rVV10": -2.21, "optB88-vdW": -2.03, "RPBE": -0.62}}, "rise_of_the_top_from_the_clean_face_eV": {"rev-vdW-DF2": 0.53, "r²SCAN+rVV10": 0.5, "optB88-vdW": 0.41, "RPBE": 0.38, "range": "0.15 eV, 33% of their mean size (0.12 eV without RPBE)", "signs": "agree"}, "rates": {"about": "By transition-state theory, at kT/h over the highest in free energy of the top and the two sides, with no tunnelling, diffusion or count of equivalent paths. Where two fragments meet, a constant is per site, and is to be multiplied by both coverages. The adsorbate's atoms vibrate harmonically on a rigid slab, with imaginary modes and those under 50 cm⁻¹ raised to that, which understates the entropy of what is loosely bound. They leave out the layer's own vibrations and the entropy of its arrangements. The products apart have no energy here, so no rise to them is counted.", "°C": [200, 300, 400], "forward": {"rev-vdW-DF2_zero_point_change_to_the_top_eV": 0.0, "rev-vdW-DF2_prefactor_over_the_top_at_300_°C_per_s": "7.8e+11", "log10_rate_constant_per_s": {"rev-vdW-DF2": [10.9, 11.1, 11.2], "r²SCAN+rVV10": [10.9, 11.0, 11.2], "optB88-vdW": [10.9, 11.1, 11.2], "RPBE": [9.8, 10.2, 10.4], "range": [1.1, 0.9, 0.8], "range_without_RPBE": [0.0, 0.1, 0.0]}}, "from_the_gas": {"about": "Of an ideal gas that is trapped at every collision, and then either leaves or takes this step, on 15 sites a nm². It assumes a free way to where the path begins, which may be a ready hole in the layer, so the real chance may be orders of magnitude lower.", "collisions_per_site_and_s_at_10_Pa": [4300.0, 3900.0, 3600.0], "log10_chance_per_collision_if_the_way_in_is_free": {"rev-vdW-DF2": [0.0, 0.0, 0.0], "r²SCAN+rVV10": [0.0, 0.0, 0.0], "optB88-vdW": [0.0, 0.0, 0.0], "RPBE": [-3.5, -3.7, -3.8], "range": [3.5, 3.7, 3.8], "range_without_RPBE": [0.0, 0.0, 0.0]}}}, "in_rev-vdW-DF2": {"apart": {"TaCl5*": "Cl to 1 Al; Ta to a spectator's H"}, "along_the_path": {"before": {"eV_against_the_top_on_the_structures_mesh": -0.1, "parting_Ta1–Cl4_Å": 2.61, "bonded": "Cl to 1 Al; Ta to a spectator's H"}, "top": {"eV_against_the_top_on_the_structures_mesh": 0.0, "parting_Ta1–Cl4_Å": 2.86, "bonded": "Cl to 1 Al; Ta to a spectator's H"}, "after": {"eV_against_the_top_on_the_structures_mesh": -0.19, "parting_Ta1–Cl4_Å": 3.9, "bonded": "Cl to 1 Al; Ta to a spectator's H (×2)"}}, "at_the_top": {"bonds_to_the_slab_Å": {"Cl4–Al(s)": [2.28]}, "own_bonds_Å": {"Ta1–Cl2": 2.28, "Ta1–Cl3": 2.32, "Ta1–Cl4": 2.86, "Ta1–Cl5": 2.32, "Ta1–Cl6": 2.29}, "bader_charge_e": -0.42, "bader_charges_e": {"Ta1": 2.32, "Cl2": -0.47, "Cl3": -0.53, "Cl4": -0.72, "Cl5": -0.53, "Cl6": -0.49}, "work_function_eV": {"the_layer_alone": 4.42, "with_it": 4.68}, "wavenumbers_cm-1": "7i 24 43 78 83 98 108 114 128 136 149 155 176 253 336 347 371 382", "to_the_nearest_spectators_Å": ["Ta1–H(l) 1.81", "Ta1–H(l) 2.61", "Cl4–H(l) 2.70"], "structure_Å": "Ta1 0.00 0.00 2.42; Cl2 1.02 0.36 4.43; Cl3 -0.51 2.20 1.90; Cl4 2.66 0.71 1.66; Cl5 0.68 -2.20 2.07; Cl6 -2.06 -0.54 3.26; Al(s) 3.12 0.56 -0.57; H(l) 0.46 0.00 0.67; H(l) -1.56 -0.44 0.37; H(l) 4.50 -0.42 0.04"}}, "notes": ["TaCl5* is bound differently on the clean face (Ta to 4 Al and 1 Ta; Cl to 1 Al (×4)), so the two faces' values are of unlike states.", "The two faces' tops are bound in unlike ways, so their difference includes a change of path."], "doubts": ["The barrier to getting through the layer from the gas has no estimate here, and may be what limits this step.", "Some of these results are doubtful; see the notes after them."], "notes_on_the_results": {"doubts": ["TaCl5*, with the layer, moves an atom of the slab by about 1.79 Å, so it doesn't simply lie on the face as that was cut.", "On PET-MAD 30 of 112 starts of TaCl5* broke up, so it may split where it reaches the slab, as most of those starts put it in a ready hole in the layer. Its state is only the lowest that stayed whole.", "The top, with the layer, moves an atom of the slab by about 1.79 Å, so it doesn't simply lie on the face as that was cut.", "The clean face's top had the program's warning on its electronic state: unconfirmed state."]}, "run_times": ["a search for a fragment's layers with the learned potential PET-MAD (117 atoms): 1,854 s on 16 vCPUs (AMD EPYC).", "anneals by molecular dynamics, and relaxations with a learned potential, and not DFT (108 atoms): 93 s on one shared H100.", "relaxations with a learned potential, and not DFT (108 atoms): 1 s on one shared H100.", "rev-vdW-DF2 relaxation of a slab in our DFT code, 5 runs (108 atoms): 49 to 196 s each on 16 vCPUs (AMD EPYC, Intel Xeon).", "rev-vdW-DF2 single point on a slab in our DFT code, with a search for lower electronic states, 4 runs (108 to 114 atoms): 101 to 525 s each on 16 vCPUs (AMD EPYC, Intel Xeon).", "a search for a fragment's poses with the learned potential PET-MAD (90 atoms): 1,023 s on 16 vCPUs (Intel Xeon).", "a search for a step's saddles with the learned potential PET-MAD, 2 runs (90 to 114 atoms): 543 to 1,911 s each on 16 vCPUs (AMD EPYC, Intel Xeon).", "a search for a fragment's poses among spectators with the learned potential PET-MAD (114 atoms): 1,188 s on 16 vCPUs (AMD EPYC).", "rev-vdW-DF2 search for a saddle and its ends in our DFT code, with the learned potential PET-MAD choosing the steps (114 atoms): 740 s on 16 vCPUs (AMD EPYC).", "r²SCAN+rVV10 single point on a slab in our DFT code, with a search for lower electronic states, 2 runs (108 to 114 atoms): 137 to 330 s each on 16 vCPUs (AMD EPYC, Intel Xeon).", "optB88-vdW single point on a slab in our DFT code, with a search for lower electronic states, 2 runs (108 to 114 atoms): 209 to 333 s each on 16 vCPUs (Intel Xeon).", "RPBE single point on a slab in our DFT code, with a search for lower electronic states, 2 runs (108 to 114 atoms): 35 to 68 s each on 16 vCPUs (AMD EPYC, Intel Xeon).", "rev-vdW-DF2 force constants of an adsorbate by finite differences in our DFT code (114 atoms): 715 s on 16 vCPUs (Intel Xeon)."]}